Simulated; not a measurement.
{"formula": "LiPd2S3", "space_group": "R-3m", "property": "refractive index and optical absorption", "method": {"name": "r²SCAN+rVV10 by independent particles, moved to HSE06's gap, without excitons, local fields, phonons or spin–orbit coupling", "program": "dft", "known_error": "In our tests on 54 crystals with direct gaps over 1.2 eV, it missed the refractive index measured below the gap by 3% on average, while Abbe numbers were about a quarter too high, and absorption near the edge was often only half the measured."}, "notes": ["Local fields would lower the index and the absorption most for light polarised perpendicular to its layers. In our tests on four layered semiconductors, that index less the one within the layers was 0.2 to 0.6 too high, so a large birefringence may be half the real one, and a small one many times too small or of the wrong sign.", "The onsets share the error of HSE06's gap. In our tests on nine compounds of Pd, Pt or Ir without moments, none an oxide, fluoride or chloride, HSE06 missed the measured gap by 0.3 eV on average, either way.", "Coordinates of k are in the reciprocal axes of the conventional cell."], "caution": "Some of these results are doubtful; see the notes after them.", "values": {"refractive_index_at_long_wavelengths": 3.37, "electronic_permittivity": 11.4, "refractive_index_at_589_nm": 4.42, "refractive_index_at_589_nm_by_polarisation": {"across c": 4.86, "along c": 3.36}, "birefringence_at_long_wavelengths": 0.475, "birefringence_at_589_nm": 1.508, "abbe_number": null, "onset_of_direct_absorption_at_1_per_μm_eV": 1.21, "onset_above_band_gap_eV": 0.01, "onset_of_direct_absorption_at_10_per_μm_eV": 1.87, "direct_absorption_at_589_nm_per_μm": 21, "efficiency_of_an_ideal_solar_cell_0.5_μm_thick_by_direct_absorption_percent": 32.4}, "structure": {"cell": {"a": 6.904, "c": 16.311}, "sites": [["Li", "6c", 0, 0, 0.1795], ["Pd", "3a", 0, 0, 0], ["Pd", "9e", 0.5, 0, 0], ["S", "18h", 0.1641, 0.8359, 0.5901]], "relaxed_in": "r²SCAN+rVV10", "starting_structure": "a guess, made by putting other elements into a structure that a learned potential had relaxed, and scaling its cell"}, "ground_state": {"method": "r²SCAN+rVV10", "program": "dft", "energy_above_hull_meV_per_atom": 122, "magnetic_order": "none"}, "notes_on_the_results": {"notes": ["Every transition is moved up by 0.57 eV, which makes the least direct gap 1.20 eV, as in HSE06. That is also its band gap.", "The transition across r²SCAN+rVV10's least direct gap, at the zone-boundary point k = (0, 0.5, 1), is weak: its Kane energy 2|p|²/m is 0.56 eV, as a mean over polarisations (0.00 across c and 1.7 along c). The first transition at that point whose mean Kane energy is 1 eV or more lies 0.72 eV higher.", "Some polarisation reaches 1 per μm at 1.20 eV, and at 1.51 eV all of them do, a spread of 0.32 eV. By axis, it is first reached at 1.51 eV across c and 1.20 eV along c.", "Up to 8 eV, the mean ε₂, smoothed by 0.1 eV, has a peak of 17 at 2.6 eV.", "Light of 589 nm lies above the direct gap, so the index there is the real part of a complex one, which we haven't tested and which can change fast with the wavelength. The mean index rises by 0.0560 from 656 to 486 nm, for an Abbe number of 61.0, which doesn't count, since the crystal absorbs at or near those wavelengths.", "Sunlight (AM1.5G) offers 40.2 mA/cm² above the band gap of 1.20 eV, of which a film 500 nm thick on a mirror, with no reflection at its front, absorbs 39.1. With only the radiative loss of a perfect absorber with that gap, a film's efficiency would be 32.4%.", "The remaining notes are on the crystal's structure and ground state.", "At its size, the gap in r²SCAN+rVV10 is typically 20 to 40% too narrow, by our tests, and can be under half the real one."]}, "run_times": {"this_property": ["HSE06 single point (12 atoms, 4×4×4 k-mesh): 19 s on 16 vCPUs (Intel Xeon).", "r²SCAN+rVV10 single point with independent-particle optics (12 atoms, 175 k-points, 122 bands, k·p interpolation between the k-points): 1.8 min on 4 vCPUs (Intel Xeon).", "r²SCAN+rVV10 single point with independent-particle optics (12 atoms, 175 k-points, 1 k-point for the optics, 37 empty bands): 44 s on 4 vCPUs (Intel Xeon).", "Together these used 15 vCPU-minutes."]}}